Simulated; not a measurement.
{"formula": "LaPtAlSi2", "space_group": "I4mm", "property": "electric field gradients and quadrupole couplings", "method": {"name": "r²SCAN", "program": "dft", "known_error": "These runs use's own PAW data, which differ from the ground state's."}, "notes": ["The gradients are for atoms at rest. Vzz is the tensor's principal value of largest size. A coupling is the size of eQVzz/h, for the isotope's tabulated quadrupole moment Q (Stone, IAEA, INDC(NDS)-0833, 2021).", "Spin–orbit coupling is left out, which can move the gradients at and beside Pt. In our tests it moved some heavy elements' by next to nothing, and Bi's in Bi₂Se₃ by over half.", "We haven't compared a gradient at Pt with measurement, so the known error doesn't cover it."], "caution": "Some of these results are doubtful; see the notes after them.", "structure": {"cell": {"a": 4.378, "c": 9.947}, "sites": [["La", "2a", 0, 0, 0], ["Pt", "2a", 0, 0, 0.3508], ["Al", "2a", 0, 0, 0.5996], ["Si", "4b", 0, 0.5, 0.2429]], "relaxed_in": "r²SCAN", "starting_structure": "a calculated one from the Open Quantum Materials Database"}, "values": {"sites": {"La": {"Vzz_1e21_V_per_m2": 3.58, "asymmetry": 0.0, "isotope": "139La", "quadrupole_coupling_size_MHz": 17.9, "highest_NQR_line_MHz": 3.83}, "Pt": {"Vzz_1e21_V_per_m2": -5.8, "asymmetry": 0.0, "Vzz_axis": "along c (towards a neighbouring Al)"}, "Al": {"Vzz_1e21_V_per_m2": -2.31, "asymmetry": 0.0, "isotope": "27Al", "quadrupole_coupling_size_MHz": 8.19, "highest_NQR_line_MHz": 2.46}, "Si": {"Vzz_1e21_V_per_m2": 3.68, "asymmetry": 0.86}}}, "ground_state": {"method": "r²SCAN", "program": "dft", "energy_above_hull_meV_per_atom": 83, "magnetic_order": "none"}, "notes_on_the_results": {"notes": ["By Löwdin's projections in the DFT code, Pt's d orbitals hold 8.93 electrons, and dxy + dx²−y² − (dxz + dyz)/2 − dz² is −0.09, with z along the axis of Vzz. These counts move charge from anions to cations, so they compare only between sites with like neighbours, and to about 0.03 electron. A positive imbalance makes Vzz more positive, but uneven p orbitals, which aren't counted, often outweigh it.", "The gradient at Pt is what is left of large parts that cancel.", "At La, Al and Si, a coarser mesh of k-points may change the gradient by up to a quarter, or by 0.04 × 10²¹ V/m² where it is small.", "Where the asymmetry is near 1, Vzz's sign and axis say little."]}, "run_times": {"this_property": ["r²SCAN single point with electric field gradients (5 atoms, 4,500 k-points): 73 s on 4 vCPUs (Intel Xeon).", "r²SCAN single point with electric field gradients on a coarser k-mesh as a check (5 atoms, 2,025 k-points): 24 s on 4 vCPUs (Intel Xeon).", "r²SCAN single point (5 atoms, 972 k-points): 12 s on 4 vCPUs (AMD EPYC).", "Together these used 7.3 vCPU-minutes."]}}